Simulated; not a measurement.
{"material": "amorphous Zr₆₀Hf₄₀ oxynitride with 50% N", "family": "amorphous high-κ oxides", "design": {"base": "Hf", "second": "Zr", "second_percent": 60, "third": null, "third_percent": 0, "fourth": null, "fourth_percent": 0, "nitrogen": 50}, "nominal_atomic_percent": {"Hf": 15.38, "N": 30.77, "O": 30.77, "Zr": 23.08}, "method": "One cell of this glass, which learned potentials quenched from the melt and DFT then relaxed. One cell's values scatter about the glass's. Springs kept the hot anions from pairing. So fast a quench leaves more disorder than a real glass has, and the composition may really crystallise or unmix. VASP then calculated the cells in r²SCAN+rVV10 at one k-point, without spin. A cell counts as relaxed if no force is over 0.15 eV/Å. A learned potential proposes how the ions follow a strain or a field, and directions in which it slides are pinned. That can leave one cell's modulus a fifth too high. The moduli are Voigt's averages, an upper bound. Neighbours are counted within 1.32 times the cation's usual distance to its three nearest anions, and their means are over the cations. The mean bond length averages each kind of bond's median. The formation energy is from the elements' crystals and molecules, whose runs had their own cutoff and k-meshes, with no correction. The electrons' responses are plain r²SCAN's. The spectrum is of independent electrons on a finer mesh, with the empty bands raised by HSE06's shift. Tauc's line is fitted where α is 30,000 to 200,000 per cm, and no gap is given where it ends well below the cells' lowest transitions. The index is at 633 nm, from ε∞ in a finite field, with that spectrum's dispersion.", "check_against_measurements": {"summary": "Against measurements on dense films and bulk glasses of oxides and oxynitrides, this method's mean error, and its root-mean-square error in a change, were: density 1% low and 5% (45 cases); Young's modulus 18% low and 21% (29 cases); index 1% high and 3% (34 cases); dielectric constant κ 3% low and 37% (76 cases); Tauc gap 13% low and 23% (31 cases, and 1 with no value). Over amorphous materials of all sorts, they were 1% high and 2% for 50 bond lengths, and 1% high and 13% for 53 coordination numbers. No formation energy or thermal conductivity was compared.", "properties": {"density": {"bar": "met", "least_change_taken_as_resolved": "12%"}, "Young's modulus": {"bar": "missed, with an error in a change of 21% (23% among films), against a bar of 11% and 64% for predicting no change", "least_change_taken_as_resolved": "26%"}, "refractive index": {"bar": "missed, with an error in a change of 4.1% among films, against a bar of 3.5% and 19% for predicting no change", "least_change_taken_as_resolved": "7%"}, "dielectric constant κ": {"bar": "missed, with an error in a change of 37% (45% among films), against a bar of 15% and 90% for predicting no change", "least_change_taken_as_resolved": "57%"}, "Tauc gap": {"bar": "missed, with an error in a change of 23%, against a bar of 9% and 39% for predicting no change", "least_change_taken_as_resolved": "26%"}, "mean bond length": {"bar": "missed, with an error in a change of 2.7% among films, against a bar of 2% and 22% for predicting no change", "least_change_taken_as_resolved": "4%"}, "mean coordination number": {"bar": "missed, with an error in a change of 13% (15% among films), against a bar of 10% and 69% for predicting no change", "least_change_taken_as_resolved": "17%"}}}, "known_limit": "In the comparison with measurements, five of nine films with much La or Zr had a calculated κ of 1.6 to 1.8 times the measured one, though two of LaLuO₃ had a third too little. So a rise in κ that comes from adding either may not be real.", "atoms_in_the_cell": {"Hf": 16, "N": 32, "O": 32, "Zr": 24}, "density_g_per_cm3": 7.51, "youngs_modulus_gpa": 153.457, "mean_coordination": 6.1, "mean_bond_length_angstrom": 2.171, "formation_energy_ev_per_atom": -2.642, "static_dielectric_constant": 29.359, "refractive_index": 2.606, "tauc_gap_ev": 2.856, "bulk_modulus_gpa": 129.116, "shear_modulus_gpa": 58.935, "electronic_dielectric_constant": 6.29, "hse06_gap_between_levels_at_gamma_ev": 3.13, "failures": [], "structure_from_the_learned_potential": {"cubic_cell_side_angstrom": 10.993, "positions_angstrom": {"Hf": [[10.159, 4.141, 1.01], [1.616, 2.071, 0.383], [10.307, 2.9, 7.99], [1.441, 6.225, 1.09], [2.337, 8.368, 7.294], [7.111, 10.312, 0.436], [1.679, 0.6, 8.307], [4.343, 5.031, 6.911], [4.51, 2.517, 3.825], [4.256, 2.486, 9.456], [10.618, 0.266, 5.706], [1.295, 2.956, 5.258], [4.737, 10.267, 8.42], [6.72, 0.188, 4.066], [6.842, 8.041, 9.384], [10.024, 8.777, 8.447]], "N": [[10.467, 2.091, 0.956], [10.714, 4.4, 5.135], [6.484, 9.297, 7.727], [8.571, 7.153, 8.597], [0.744, 1.763, 6.812], [0.422, 7.65, 2.235], [8.813, 1.57, 8.854], [9.162, 10.28, 1.094], [6.188, 4.996, 2.331], [5.439, 9.376, 10.275], [2.971, 3.607, 10.845], [5.218, 2.374, 1.873], [7.685, 6.908, 5.738], [3.489, 3.735, 8.129], [4.097, 9.173, 6.427], [0.151, 10.426, 9.082], [9.401, 6.087, 0.492], [2.771, 9.486, 8.904], [0.588, 4.887, 10.646], [8.802, 4.269, 2.94], [0.415, 7.516, 7.68], [8.882, 4.341, 8.71], [10.602, 7.244, 4.96], [10.959, 1.714, 4.166], [6.606, 0.652, 6.112], [0.685, 4.81, 2.324], [10.296, 9.947, 4.04], [8.36, 7.043, 3.014], [3.476, 6.456, 1.829], [4.724, 0.398, 4.005], [0.526, 4.693, 7.955], [10.853, 8.037, 10.369]], "O": [[8.017, 3.921, 0.383], [8.413, 1.199, 3.067], [2.244, 7.298, 4.994], [5.072, 6.302, 4.956], [5.803, 6.544, 7.715], [2.86, 1.035, 10.008], [7.599, 8.153, 0.442], [3.108, 9.294, 0.936], [0.775, 10.922, 0.715], [9.311, 9.922, 6.75], [3.457, 4.066, 3.092], [7.879, 4.252, 5.663], [5.998, 10.385, 2.066], [8.304, 9.921, 9.52], [1.377, 10.112, 6.239], [6.359, 3.895, 7.859], [2.598, 6.869, 10.285], [5.822, 6.526, 10.64], [2.526, 4.751, 5.527], [9.047, 1.799, 6.26], [2.547, 9.977, 3.648], [5.847, 1.136, 8.857], [6.937, 9.284, 4.686], [4.975, 3.598, 5.563], [2.925, 6.384, 7.575], [7.48, 1.362, 0.267], [3.548, 0.722, 7.394], [5.622, 3.568, 10.454], [2.875, 1.861, 4.863], [0.517, 2.033, 9.459], [2.666, 1.389, 1.952], [6.667, 2.465, 4.105]], "Zr": [[4.176, 7.708, 0.186], [7.433, 6.045, 1.01], [9.875, 0.563, 10.4], [3.811, 10.81, 2.194], [10.308, 0.466, 2.427], [10.222, 5.934, 9.367], [7.689, 5.614, 7.412], [3.344, 10.866, 5.443], [9.308, 2.974, 4.478], [7.451, 2.968, 9.624], [9.675, 8.155, 1.056], [5.911, 8.148, 6.139], [3.402, 5.944, 3.875], [6.642, 2.652, 6.23], [4.48, 4.208, 1.203], [1.426, 9.38, 10.529], [0.817, 5.95, 6.264], [10.298, 5.808, 3.455], [0.938, 8.615, 3.953], [7.806, 0.062, 7.673], [7.193, 5.551, 4.072], [7.235, 2.723, 1.938], [8.81, 8.274, 4.659], [2.183, 4.961, 9.238]]}}, "structure_relaxed_by_dft": {"cubic_cell_side_angstrom": 10.991, "positions_angstrom": {"Hf": [[10.142, 4.113, 1.042], [1.594, 2.117, 0.344], [10.32, 2.907, 7.965], [1.449, 6.197, 1.132], [2.341, 8.392, 7.272], [7.113, 10.278, 0.428], [1.691, 0.608, 8.288], [4.353, 5.052, 6.916], [4.506, 2.529, 3.826], [4.262, 2.512, 9.427], [10.631, 0.247, 5.701], [1.284, 2.955, 5.225], [4.746, 10.29, 8.416], [6.717, 0.17, 4.051], [6.822, 8.006, 9.369], [10.012, 8.757, 8.433]], "N": [[10.44, 2.076, 0.942], [10.664, 4.379, 5.202], [6.494, 9.288, 7.739], [8.56, 7.132, 8.614], [0.742, 1.775, 6.794], [0.45, 7.645, 2.221], [8.821, 1.589, 8.82], [9.177, 10.262, 1.087], [6.19, 5.01, 2.318], [5.446, 9.373, 10.279], [2.988, 3.636, 10.832], [5.204, 2.355, 1.865], [7.709, 6.903, 5.743], [3.468, 3.775, 8.126], [4.116, 9.199, 6.447], [0.156, 10.411, 9.054], [9.405, 6.07, 0.517], [2.781, 9.519, 8.896], [0.59, 4.799, 10.684], [8.796, 4.249, 2.966], [0.428, 7.558, 7.643], [8.875, 4.345, 8.742], [10.636, 7.226, 4.938], [10.948, 1.702, 4.16], [6.559, 0.627, 6.111], [0.703, 4.783, 2.383], [10.326, 9.937, 4.033], [8.37, 7.031, 3.01], [3.469, 6.478, 1.849], [4.721, 0.411, 3.971], [0.507, 4.734, 7.998], [10.806, 8.032, 10.364]], "O": [[8.024, 3.902, 0.418], [8.415, 1.186, 3.06], [2.275, 7.337, 5.031], [5.083, 6.308, 4.973], [5.823, 6.555, 7.725], [2.862, 1.088, 9.985], [7.601, 8.143, 0.436], [3.086, 9.309, 0.932], [0.764, 10.941, 0.663], [9.305, 9.893, 6.727], [3.481, 4.088, 3.091], [7.847, 4.229, 5.67], [6.016, 10.386, 2.068], [8.32, 9.954, 9.507], [1.407, 10.153, 6.267], [6.336, 3.892, 7.872], [2.56, 6.906, 10.32], [5.792, 6.522, 10.64], [2.509, 4.766, 5.511], [9.028, 1.716, 6.237], [2.551, 10.005, 3.641], [5.875, 1.159, 8.858], [6.94, 9.261, 4.656], [4.958, 3.612, 5.563], [2.925, 6.395, 7.571], [7.497, 1.33, 0.258], [3.576, 0.772, 7.404], [5.632, 3.565, 10.464], [2.887, 1.874, 4.878], [0.507, 2.02, 9.427], [2.62, 1.418, 1.93], [6.66, 2.434, 4.113]], "Zr": [[4.169, 7.722, 0.219], [7.418, 6.037, 0.979], [9.856, 0.539, 10.369], [3.8, 10.848, 2.166], [10.353, 0.465, 2.404], [10.201, 5.927, 9.425], [7.693, 5.589, 7.414], [3.383, 10.886, 5.434], [9.268, 2.925, 4.485], [7.453, 2.952, 9.64], [9.663, 8.15, 1.098], [5.919, 8.161, 6.132], [3.412, 5.963, 3.888], [6.597, 2.641, 6.24], [4.48, 4.205, 1.196], [1.415, 9.353, 10.506], [0.836, 5.953, 6.281], [10.297, 5.754, 3.5], [0.968, 8.611, 3.931], [7.807, 0.057, 7.651], [7.197, 5.556, 4.053], [7.219, 2.674, 1.926], [8.835, 8.272, 4.677], [2.184, 4.996, 9.245]]}}, "run_times": ["melt and quench on the learned potential PET-MAD-S 1.6 (with VASP's single points, to correct its pressure), 6 runs (104 atoms): 4,385 to 14,986 s each on 4 vCPUs (AMD EPYC, Intel Xeon).", "r²SCAN+rVV10 relaxation in VASP, 6 runs (104 atoms): 542 to 998 s each on 16 vCPUs (AMD EPYC, Intel Xeon).", "r²SCAN response to a field in VASP, 4 runs (104 atoms): 1,473 to 3,708 s each on 16 vCPUs (AMD EPYC, Intel Xeon).", "r²SCAN+rVV10 force constants in VASP, 4 runs (104 atoms): 603 to 1,219 s each on 16 vCPUs (AMD EPYC).", "r²SCAN+rVV10 elastic constants in VASP, 6 runs (104 atoms): 1,011 to 1,607 s each on 16 vCPUs (AMD EPYC).", "HSE06 levels in VASP, 4 runs (104 atoms): 299 to 371 s each on 16 vCPUs (AMD EPYC, Intel Xeon).", "r²SCAN optical spectrum in VASP, 4 runs (104 atoms): 624 to 1,466 s each on 16 vCPUs (AMD EPYC, Intel Xeon)."]}